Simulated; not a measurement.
{"formula": "LaFe12B6", "space_group": "R-3m", "property": "orbital make-up of the electronic states", "method": {"name": "r²SCAN, with Löwdin's projections of the states", "program": "our DFT code", "known_error": "In our tests on 61 crystals, our DFT code and VASP agreed within 0.05 eV on a centre and 1 point on a share nine times in ten, but another choice of orbitals often changes a share by 10 to 60% of itself, and typically moves a centre by 0.1 eV, or by 0.3 for an early metal's d and 0.7 for a metal's p."}, "notes": ["Our DFT code projects the states on free atoms' orbitals, made orthogonal by Löwdin's method, and our own script averages over energy, so counts and shares are approximate.", "A shell's centre is the mean energy of the middle 80% of its filled states, over all its element's atoms, and its marks are the means around their 10% and 90% points. Its count includes its share of the bonds, so a formally empty shell has one too.", "Energies are from the Fermi level, and states are counted down to −12 eV, or −17 for La 5d and B 2p. A shell may have gaps between its marks, so its centre is a mean and needn't be a level. Weight in a distant band can pull a mark far out, and the centre too.", "Densities of states are of both spins, and are converged to about 5%, except beside narrow peaks and in dips. Those at the Fermi level are averaged over about 0.1 eV, so beside a steep edge they take in its tail.", "The rest of the states lies in shells that aren't named, such as most elements' outer s, or in no orbital, as between the atoms. Most metals' empty p shells aren't projected on, so their neighbours' counts and shares take in part of that weight.", "The d shell of La is wide enough to take in part of the neighbours' states, so its weight in the filled states and at the Fermi level can be too high.", "The f shell of La is empty in the free atom, so its count is mixed in from other states, and its weight in the filled states and at the Fermi level depends much on the projection.", "The remaining notes are on the crystal's structure and ground state.", "r²SCAN puts the magnetic metals Cr, Fe and Co too low in energy beside many of their compounds, so one that has been made can seem unstable, most of all where that element is among its competing phases.", "r²SCAN can give a metal moments that are too large, or that the real one lacks, and can choose the wrong order."], "structure": {"cell": {"a": 9.696, "c": 7.5}, "sites": [["La", "3a", 0, 0, 0], ["Fe", "18g", 0.3719, 0, 0.5], ["Fe", "18h", 0.0898, 0.9102, 0.3658], ["B", "18h", 0.1517, 0.8483, 0.6163]], "relaxed_in": "r²SCAN", "starting_structure": "a calculated one from the Materials Project"}, "values": {"filled_shells": {"La 5d": {"electrons_per_atom": 2.3, "centre_eV": -2.95, "lower_mark_eV": -7.4, "upper_mark_eV": -0.5}, "La 4f": {"electrons_per_atom": 0.2, "centre_eV": -2.29, "lower_mark_eV": -5.6, "upper_mark_eV": -0.4}, "Fe 3d": {"electrons_per_atom": 6.7, "centre_eV": -2.87, "lower_mark_eV": -5.2, "upper_mark_eV": -0.9}, "B 2p": {"electrons_per_atom": 2.8, "centre_eV": -4.13, "lower_mark_eV": -6.6, "upper_mark_eV": -1.6}}, "states_at_the_fermi_level_per_eV_per_atom": 0.61, "mean_states_per_eV_per_atom_in_ranges_from_the_fermi_level": {"−1.5 to 0 eV": 0.69, "−0.3 to 0 eV": 0.53, "0 to 0.3 eV": 0.64, "0 to 1.5 eV": 0.77}, "shares_at_the_fermi_level_percent": {"Fe 3d": 76, "B 2p": 12, "La 5d": 5, "the rest": 7}, "states_at_the_fermi_level_per_eV_per_atom_of_its_element": {"La 5d": 0.55, "La 4f": 0.054, "Fe 3d": 0.73, "B 2p": 0.23}}, "ground_state": {"method": "r²SCAN", "program": "our DFT code", "energy_above_hull_meV_per_atom": 78, "magnetic_order": "ferromagnetic"}, "notes_on_the_results": {"notes": ["Within 1.5 eV of the Fermi level the density of states, per eV and atom and averaged over about 0.1 eV, is highest (1.05) at +0.90 eV. It stays above half of that from −0.13 to +1.43 eV. Within 1.5 eV of the Fermi level it is lowest (0.38) at the upper end of that range."]}, "run_times": {"this_property": ["Our DFT code, r²SCAN single point with density of states (19 atoms, 7×7×7 k-mesh, 12×12×12 k-mesh for the density of states, spin-polarised): 86 s on 16 vCPUs (AMD EPYC)."]}}